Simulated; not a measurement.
{"formula": "Ni2SnGe", "space_group": "Pbcm", "property": "optical response and colour of a metal", "method": {"name": "r²SCAN", "program": "dft", "known_error": "In our tests on 21 metals, its reflectance near 633 nm missed the measured one by 4 percentage points in the median, but by 19 to 28 in copper, TiN and AuAl₂, and in an earlier test by 38 in VN."}, "notes": ["The spectrum is that of independent particles, without local fields or spin–orbit coupling. The free electrons' damping isn't calculated, but taken as 0.1 eV. The transitions between bands are smeared by 0.1 eV, and their lifetimes, which would smooth peaks and dips, are left out.", "A reflectance is a flat surface's at normal incidence, and the colour is that of its mirror reflection in daylight. They and ε are means over polarisations. The film is free-standing and has that mean ε, and the sunlight is AM1.5G. The sphere is far smaller than the wavelength, and a value for a range is a mean over photon energy. The dip is the lowest clear local minimum from 390 to 750 nm, and its place is only rough.", "The lowest plasmon is taken as the first energy at which ε₁ rises through zero with an ε₂ under 2, or under 5 if that zero is sharp. The strongest peak of energy loss can lie far higher. Over 8 eV ε₁ often grazes zero, so the plasmon can be many eV wide, and another zero could have counted. Its energy hasn't been tested against measurement."], "values": {"unscreened_plasma_energy_of_free_electrons_eV": 5.73, "least_unscreened_plasma_energy_over_polarisations_eV": 4.98, "polarisation_of_plasmon_and_onset": "along b", "lowest_plasmon_eV": 16.85, "interband_onset_eV": null, "reflectance_percent": {"450 nm": 49, "550 nm": 55, "633 nm": 56, "650 nm": 56}, "permittivity_at_633_nm": {"ε1": -1.3, "ε2": 17}, "dip_in_reflectance": {"wavelength_nm": 410, "reflectance_percent": 45}, "interband_ε2": {"0.5 eV": 75, "0.75 eV": 35, "1 eV": 22, "1.25 eV": 18, "1.5 eV": 15, "2 eV": 17, "3 eV": 13, "5 eV": 9.8}, "plasmonic_quality_−ε1/ε2_at_633_nm": 0.07, "colour_CIELAB": {"L*": 79, "a*": -2, "b*": 6, "C*": 6}, "sunlight_absorbed_by_an_opaque_piece_percent": 37, "daylight_through_a_10_nm_film_percent": 26, "width_of_hyperbolic_range_eV": 0.11, "absorption_of_a_small_sphere_in_water_um2_per_um3": {"400 to 700 nm": 16, "700 to 1350 nm": 5.7}, "mean_interband_ε2_from_800_to_2500_nm": 28}, "structure": {"cell": {"a": 7.145, "b": 6.77, "c": 5.025}, "sites": [["Ni", "4c", 0.0915, 0.25, 0], ["Ni", "4c", 0.6591, 0.25, 0], ["Sn", "4d", 0.3754, 0.086, 0.25], ["Ge", "4d", 0.1253, 0.5534, 0.25]], "relaxed_in": "r²SCAN", "starting_structure": "a calculated one from the Alexandria database"}, "ground_state": {"method": "r²SCAN", "program": "dft", "energy_above_hull_meV_per_atom": 16, "magnetic_order": "none"}, "notes_on_the_results": {"notes": ["The free electrons' plasma energy is 5.73 eV (5.3 along a, 6.7 along b and 5.0 along c). The plasmon is given for light polarised along b, where the crystal conducts best. That polarisation's ε₁ first rises through zero at 3.04 eV, but with an ε₂ of 12 that is too damped to count as a plasmon. The lowest zero that is sharp, or has little loss, is the plasmon at 16.85 eV.", "Up to 8 eV, the mean ε₂ of the transitions between bands has a local peak of 17 at 3.6 eV. For light polarised along b, the ε₂ of the transitions between bands is already over 1 at 0.3 eV, the lowest energy that is looked at, so no onset is given. A clear window, in which it stays under 1 just above the plasmon, is looked for only where the plasmon lies under 5 eV.", "At 633 nm, by axis, ε is −9.7 + 18i along a, −5.5 + 15i along b and 11 + 18i along c. Depending on the polarisation, it reflects 64% along a, 58% along b and 46% along c, a contrast of 18 points.", "The absorption of a small sphere of it in water has no strong, clear peak between 0.5 and 5 eV, but rises to 55 μm² per μm³ by 5 eV. The sphere's plasmon needs ε₁ near −3.5 and a small ε₂.", "From 1.48 eV to 1.59 eV the crystal is hyperbolic: ε₁ is negative for one polarisation and positive for another, and in both larger in size than ε₂. The loss matters least at 1.52 eV, where ε is −18 + 24i along a, −19 + 14i along b and 9.6 + 9.4i along c. Its lower end is set by the positive ε₁, and just beyond it ε is 8.5 + 8.6i along c. Its upper end is set by the positive ε₁, and just beyond it ε is 11 + 11i along c.", "The remaining notes are on the crystal's structure and ground state.", "The crystal's relaxation began in space group P2_1/c with 16 atoms in the primitive cell, and ended within 0.03 Å of the higher symmetry of space group Pbcm."]}, "run_times": {"this_property": ["r²SCAN single point with independent-particle optics (16 atoms, 250 k-points, 244 bands, k·p interpolation between the k-points): 1.9 min on 16 vCPUs (AMD EPYC)."]}}